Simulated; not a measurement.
{"formula": "AsTe", "space_group": "I4/mmm", "property": "relaxed structure and formation energy", "method": {"name": "r²SCAN+rVV10", "program": "dft"}, "notes": ["A learned potential took the relaxation's first steps, and DFT finished it. No distortion of lower symmetry was looked for, except any that an order of spins or orbitals brings, so the crystal may be unstable against one.", "The values with spin–orbit coupling rest on a further run, with no atom moved. All the others leave it out.", "The hull is built from a list of measured and predicted phases of these elements, in the same method. Most of those were relaxed by a learned potential and then loosely by DFT, which in a few left the potential's cell as it was.", "The states at the Fermi level are averaged over about 0.1 eV.", "The formation energy is relative to grey As and trigonal Te."], "structure": {"cell": {"a": 5.911, "c": 6.17}, "sites": [["As", "4e", 0, 0, 0.1997], ["Te", "4d", 0, 0.5, 0.25]], "relaxed_in": "r²SCAN+rVV10", "before_relaxation": {"source": "a calculated one from the Alexandria database", "space_group": "I4/mmm", "cell": {"a": 5.958, "c": 6.285}, "sites": [["As", "4e", 0, 0, 0.1987], ["Te", "4d", 0, 0.5, 0.25]]}}, "values": {"formation_energy_eV_per_atom": 0.108, "energy_above_hull_meV_per_atom": 114, "cohesive_energy_eV_per_atom": 2.67, "band_gap_eV": 0.0, "states_at_fermi_level_per_eV_per_atom": 0.31, "unenhanced_sommerfeld_coefficient_mJ_per_K2_per_mol_of_atoms": 0.73, "density_g_per_cm3": 6.24, "volume_Å3_per_atom": 26.95, "magnetic_order": "none", "formation_energy_with_spin_orbit_eV_per_atom": 0.11, "band_gap_with_spin_orbit_eV": 0.0, "states_at_fermi_level_with_spin_orbit_per_eV_per_atom": 0.31, "dimensions_of_bonding": 3, "is_polar": false, "nearest_neighbours_Å": {"As–As": 2.46, "As–Te": 2.97}, "neighbours": {"As": "1 As at 2.46 Å and 4 Te at 2.97 Å", "Te": "4 As at 2.97 Å and 2 Te at 3.08 Å"}, "lowest_mixture_of_other_formulas": [{"formula": "As2Te3", "space_group": "C2/m", "share_of_atoms": 0.833, "formation_energy_eV_per_atom": -0.007, "structure_is_from": "the Materials Project"}, {"formula": "As", "share_of_atoms": 0.167}], "energy_above_that_mixture_meV_per_atom": 114}, "notes_on_the_results": {"notes": ["Through its 4 As, Te shares edges with 4 Te, and corners with 4 Te (Te–As–Te 168°).", "Another structure of this formula, one built by analogy with a form of SbTe, in space group P-3m1, whose strongest bonds, judged by their lengths, form layers, lies 77 meV per atom below the crystal. That structure has a formation energy of 0.031 eV per atom and 26.7 Å³ per atom, and is listed with 12 atoms in its primitive cell. On its own mesh of k-points, that structure's gap is zero in r²SCAN+rVV10.", "No moments survive from a start with parallel spins."], "on_the_method": {"known_error": "On compounds with a large volume per atom in our tests, it missed measured formation enthalpies by 0.06 eV per atom and volumes by 1.7% on average. Its competing phases and elements may have used any of our builds. Put on one zero, their energies agreed within 0.13 meV per atom in nine of ten, but about one magnetic run in fifty ended in another state."}}, "run_times": {"relaxation_and_ground_state": ["The learned potential PET-MAD, first guess at the structure, which DFT may not use (4 atoms): 14 s on 4 vCPUs (AMD EPYC).", "r²SCAN+rVV10 single point, 3 runs (4 atoms): from 6 s (5×5×5 k-mesh, spin-polarised) to 7 s (7×7×7 k-mesh, spin-polarised, light settings) on 4 vCPUs, summing to 19 s.", "r²SCAN+rVV10 relaxation (4 atoms, 7×7×7 k-mesh, 9 steps): 14 s on 4 vCPUs (AMD EPYC).", "r²SCAN+rVV10 relaxation (4 atoms, 1,944 k-points, 6 steps): 10 s on 16 vCPUs (AMD EPYC).", "r²SCAN+rVV10 single point with band energies (4 atoms, 8×8×8 k-mesh, bands at 197 k-points): 12 s on 4 vCPUs (AMD EPYC).", "r²SCAN+rVV10 single point with density of states (4 atoms, 11×11×11 k-mesh): 16 s on 4 vCPUs (Intel Xeon).", "r²SCAN+rVV10+SOC single point with density of states (4 atoms, 11×11×11 k-mesh): 13 s on 16 vCPUs (AMD EPYC).", "Together these used 11 vCPU-minutes."]}}